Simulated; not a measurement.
{"formula": "Gd3Ga5O12", "space_group": "Ia-3d", "property": "the elastic constants, and the bulk, shear and Young's moduli", "method": {"name": "small strains, starting from the crystal as relaxed in r²SCAN+rVV10", "program": "our DFT code", "run_in": "r²SCAN+rVV10", "as_run": ["Our DFT code strained the relaxed crystal, in r²SCAN+rVV10."], "in_general": "The cell is strained slightly along each independent direction, its atoms are relaxed, and the elastic constants are read from the stresses, in the ground state's own method and magnetic order. The moduli are Hill's means for a dense polycrystal at 0 K. They say how a perfect crystal gives at first, and nothing of when it yields or breaks. Our DFT code, VASP or ABINIT gives the forces and stresses, and our own scripts fit the constants to them. Outside our DFT code they also relax the atoms, and they correct VASP's stress for its cutoff."}, "notes": ["Our DFT code strained the relaxed crystal, in r²SCAN+rVV10."], "structure": {"cell": {"a": 12.339}, "sites": [["Gd", "24c", 0.125, 0, 0.25], ["Ga", "16a", 0, 0, 0], ["Ga", "24d", 0.375, 0, 0.25], ["O", "96h", 0.0288, 0.0544, 0.6492]], "relaxed_in": "r²SCAN+rVV10", "starting_structure": "a measured one from the Crystallography Open Database"}, "values": {"bulk_modulus_in_GPa": 179, "shear_modulus_in_GPa": 87, "Young's_modulus_in_GPa": 225}, "notes_on_the_results": {"notes": ["Elastic constants in GPa (atoms relaxed under strains of about 1%, averaged over magnetic domains): C₁₁ = 291, C₁₂ = 122, C₄₄ = 89.1.", "A polycrystal, by Hill's mean: bulk modulus 179 GPa, shear modulus 87.2 GPa, Young's modulus 225 GPa, Poisson's ratio 0.29."]}, "run_times": {"this_calculation": ["Our DFT code, r²SCAN+rVV10 relaxation in a fixed cell for the elastic constants, 5 runs (80 atoms, 3×3×3 k-mesh, spin-polarised): from 9.9 min (4 steps) to 52 min (5 steps) on 16 vCPUs (AMD EPYC), summing to 2.4 h."]}}